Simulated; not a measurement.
{"material": "amorphous Al₆₂Y₃₁La₇ oxide", "family": "amorphous high-κ oxides", "design": {"base": "Al", "second": "Y", "second_percent": 31, "third": "La", "third_percent": 7, "fourth": null, "fourth_percent": 0, "nitrogen": 0}, "nominal_atomic_percent": {"Al": 24.8, "La": 2.8, "O": 60.0, "Y": 12.4}, "method": "One cell of this glass, which learned potentials quenched from the melt and DFT then relaxed. One cell's values scatter about the glass's. Springs kept the hot anions from pairing. So fast a quench leaves more disorder than a real glass has, and the composition may really crystallise or unmix. VASP then calculated the cells in r²SCAN+rVV10 at one k-point, without spin. A cell counts as relaxed if no force is over 0.15 eV/Å. A learned potential proposes how the ions follow a strain or a field, and directions in which it slides are pinned. That can leave one cell's modulus a fifth too high. The moduli are Voigt's averages, an upper bound. Neighbours are counted within 1.32 times the cation's usual distance to its three nearest anions, and their means are over the cations. The mean bond length averages each kind of bond's median. The formation energy is from the elements' crystals and molecules, whose runs had their own cutoff and k-meshes, with no correction. The electrons' responses are plain r²SCAN's. The spectrum is of independent electrons on a finer mesh, with the empty bands raised by HSE06's shift. Tauc's line is fitted where α is 30,000 to 200,000 per cm, and no gap is given where it ends well below the cells' lowest transitions. The index is at 633 nm, from ε∞ in a finite field, with that spectrum's dispersion.", "check_against_measurements": {"summary": "Against measurements on dense films and bulk glasses of oxides and oxynitrides, this method's mean error, and its root-mean-square error in a change, were: density 1% low and 5% (45 cases); Young's modulus 18% low and 21% (29 cases); index 1% high and 3% (34 cases); dielectric constant κ 3% low and 37% (76 cases); Tauc gap 13% low and 23% (31 cases, and 1 with no value). Over amorphous materials of all sorts, they were 1% high and 2% for 50 bond lengths, and 1% high and 13% for 53 coordination numbers. No formation energy or thermal conductivity was compared.", "properties": {"density": {"bar": "met", "least_change_taken_as_resolved": "12%"}, "Young's modulus": {"bar": "missed, with an error in a change of 21% (23% among films), against a bar of 11% and 64% for predicting no change", "least_change_taken_as_resolved": "26%"}, "refractive index": {"bar": "missed, with an error in a change of 4.1% among films, against a bar of 3.5% and 19% for predicting no change", "least_change_taken_as_resolved": "7%"}, "dielectric constant κ": {"bar": "missed, with an error in a change of 37% (45% among films), against a bar of 15% and 90% for predicting no change", "least_change_taken_as_resolved": "57%"}, "Tauc gap": {"bar": "missed, with an error in a change of 23%, against a bar of 9% and 39% for predicting no change", "least_change_taken_as_resolved": "26%"}, "mean bond length": {"bar": "missed, with an error in a change of 2.7% among films, against a bar of 2% and 22% for predicting no change", "least_change_taken_as_resolved": "4%"}, "mean coordination number": {"bar": "missed, with an error in a change of 13% (15% among films), against a bar of 10% and 69% for predicting no change", "least_change_taken_as_resolved": "17%"}}}, "atoms_in_the_cell": {"Al": 25, "La": 2, "O": 60, "Y": 13}, "density_g_per_cm3": 4.213, "youngs_modulus_gpa": 123.478, "mean_coordination": 5.275, "mean_bond_length_angstrom": 2.067, "formation_energy_ev_per_atom": -3.476, "static_dielectric_constant": 13.398, "refractive_index": 1.824, "tauc_gap_ev": 5.947, "bulk_modulus_gpa": 97.723, "shear_modulus_gpa": 47.882, "electronic_dielectric_constant": 3.263, "hse06_gap_between_levels_at_gamma_ev": 5.508, "failures": [], "structure_from_the_learned_potential": {"cubic_cell_side_angstrom": 10.651, "positions_angstrom": {"Al": [[0.886, 2.973, 4.358], [5.647, 8.267, 0.283], [5.622, 2.566, 10.263], [6.932, 1.655, 2.254], [7.61, 6.39, 6.179], [3.218, 9.032, 1.658], [9.64, 9.267, 7.978], [0.072, 1.41, 8.493], [10.041, 1.433, 2.027], [1.642, 9.828, 6.92], [2.187, 4.287, 6.361], [9.706, 3.894, 6.893], [1.1, 4.716, 8.933], [2.821, 2.504, 9.225], [6.958, 2.01, 7.247], [3.307, 1.702, 6.247], [6.335, 4.954, 0.687], [8.599, 7.95, 1.654], [6.826, 9.689, 6.911], [2.092, 5.747, 3.372], [1.002, 3.781, 1.338], [0.457, 7.138, 1.848], [8.382, 8.399, 4.515], [4.924, 7.74, 6.569], [2.89, 7.507, 8.699]], "La": [[8.592, 4.831, 3.376], [5.021, 4.759, 7.809]], "O": [[9.678, 1.092, 9.874], [4.864, 8.629, 1.928], [3.047, 10.223, 0.41], [4.169, 7.82, 9.88], [9.91, 3.521, 5.102], [9.44, 6.403, 1.648], [6.222, 3.353, 6.473], [0.836, 0.603, 1.533], [6.495, 4.784, 2.436], [1.926, 3.571, 10.523], [5.322, 0.995, 2.509], [4.061, 1.813, 10.416], [3.717, 5.735, 2.827], [2.845, 10.083, 3.078], [5.198, 9.309, 7.384], [10.254, 5.111, 9.843], [2.609, 3.952, 8.159], [2.967, 10.642, 6.177], [6.697, 2.033, 8.982], [3.981, 1.845, 7.88], [1.462, 4.834, 4.697], [8.038, 9.948, 8.101], [7.455, 2.506, 3.725], [0.69, 5.083, 7.101], [6.743, 5.599, 4.82], [1.811, 3.016, 2.74], [9.983, 3.151, 1.467], [1.777, 2.568, 5.878], [4.788, 8.15, 4.864], [9.739, 7.659, 7.399], [4.252, 1.816, 4.787], [3.862, 4.472, 5.831], [7.543, 8.086, 3.024], [9.275, 9.865, 4.56], [1.085, 8.846, 5.636], [2.127, 9.09, 8.476], [7.567, 8.178, 0.251], [8.414, 0.716, 1.805], [2.027, 6.202, 9.448], [9.82, 8.872, 9.698], [10.593, 3.15, 8.36], [0.054, 10.607, 7.417], [1.705, 1.107, 9.122], [6.197, 6.659, 7.286], [5.831, 9.957, 10.251], [8.567, 5.237, 7.22], [4.966, 4.248, 10.359], [10.605, 1.436, 3.774], [10.183, 8.78, 1.868], [1.079, 7.236, 3.554], [7.566, 5.028, 10.108], [6.767, 0.601, 6.1], [7.344, 8.352, 5.895], [3.488, 6.932, 7.181], [9.066, 6.772, 4.868], [5.578, 6.529, 0.846], [1.291, 5.464, 1.757], [6.886, 2.701, 0.816], [8.705, 2.286, 7.061], [1.936, 7.938, 1.116]], "Y": [[5.581, 6.878, 3.205], [8.892, 6.614, 9.271], [8.904, 3.306, 10.068], [0.655, 9.722, 3.651], [0.372, 6.835, 5.791], [0.908, 9.903, 10.516], [3.131, 1.34, 1.788], [4.633, 10.335, 4.365], [3.391, 5.911, 0.519], [4.095, 10.433, 9.061], [8.779, 1.346, 5.052], [5.434, 3.666, 4.496], [7.945, 10.363, 10.279]]}}, "structure_relaxed_by_dft": {"cubic_cell_side_angstrom": 10.654, "positions_angstrom": {"Al": [[0.891, 2.979, 4.357], [5.652, 8.266, 0.278], [5.62, 2.557, 10.265], [6.946, 1.666, 2.25], [7.619, 6.395, 6.188], [3.224, 9.038, 1.667], [9.637, 9.274, 7.978], [0.078, 1.411, 8.5], [10.049, 1.437, 2.027], [1.645, 9.835, 6.924], [2.189, 4.293, 6.366], [9.716, 3.895, 6.895], [1.102, 4.71, 8.947], [2.825, 2.508, 9.23], [6.967, 2.006, 7.248], [3.311, 1.71, 6.252], [6.332, 4.952, 0.68], [8.597, 7.946, 1.652], [6.828, 9.688, 6.91], [2.09, 5.749, 3.375], [0.992, 3.794, 1.329], [0.454, 7.14, 1.853], [8.383, 8.397, 4.518], [4.918, 7.741, 6.566], [2.892, 7.505, 8.698]], "La": [[8.578, 4.84, 3.385], [5.03, 4.753, 7.811]], "O": [[9.675, 1.1, 9.875], [4.869, 8.629, 1.922], [3.053, 10.223, 0.411], [4.172, 7.819, 9.877], [9.918, 3.527, 5.1], [9.44, 6.396, 1.666], [6.229, 3.35, 6.476], [0.84, 0.607, 1.529], [6.486, 4.777, 2.434], [1.913, 3.583, 10.513], [5.333, 1.014, 2.51], [4.052, 1.823, 10.43], [3.716, 5.735, 2.826], [2.849, 10.088, 3.083], [5.198, 9.31, 7.381], [10.254, 5.107, 9.852], [2.612, 3.953, 8.161], [2.971, 10.652, 6.183], [6.697, 2.029, 8.981], [3.987, 1.85, 7.887], [1.462, 4.833, 4.7], [8.032, 9.946, 8.108], [7.471, 2.51, 3.724], [0.693, 5.084, 7.111], [6.743, 5.609, 4.822], [1.806, 3.028, 2.736], [9.983, 3.155, 1.472], [1.778, 2.569, 5.881], [4.789, 8.16, 4.861], [9.729, 7.664, 7.393], [4.247, 1.818, 4.785], [3.864, 4.458, 5.83], [7.543, 8.077, 3.027], [9.278, 9.865, 4.557], [1.086, 8.851, 5.641], [2.128, 9.087, 8.474], [7.565, 8.171, 0.247], [8.423, 0.719, 1.809], [2.029, 6.204, 9.452], [9.82, 8.88, 9.697], [10.605, 3.151, 8.359], [0.056, 10.612, 7.424], [1.709, 1.108, 9.127], [6.195, 6.663, 7.289], [5.835, 9.957, 10.252], [8.575, 5.236, 7.224], [4.964, 4.247, 10.355], [10.617, 1.441, 3.776], [10.181, 8.777, 1.858], [1.07, 7.232, 3.564], [7.562, 5.035, 10.102], [6.775, 0.598, 6.097], [7.342, 8.35, 5.897], [3.483, 6.926, 7.176], [9.067, 6.771, 4.876], [5.582, 6.529, 0.846], [1.287, 5.471, 1.761], [6.893, 2.708, 0.808], [8.712, 2.291, 7.061], [1.94, 7.943, 1.133]], "Y": [[5.58, 6.877, 3.207], [8.887, 6.613, 9.269], [8.9, 3.308, 10.06], [0.661, 9.716, 3.656], [0.378, 6.84, 5.803], [0.913, 9.897, 10.525], [3.128, 1.341, 1.796], [4.635, 10.343, 4.373], [3.39, 5.923, 0.525], [4.095, 10.436, 9.067], [8.793, 1.344, 5.054], [5.443, 3.653, 4.494], [7.951, 10.365, 10.288]]}}, "run_times": ["melt and quench on the learned potential PET-MAD-S 1.6 (with VASP's single points, to correct its pressure), 6 runs (100 atoms): 3,637 to 3,896 s each on 4 vCPUs (Intel Xeon).", "r²SCAN+rVV10 relaxation in VASP, 6 runs (100 atoms): 393 to 967 s each on 16 vCPUs (AMD EPYC, Intel Xeon).", "r²SCAN response to a field in VASP, 4 runs (100 atoms): 1,977 to 4,659 s each on 16 vCPUs (AMD EPYC).", "r²SCAN+rVV10 force constants in VASP, 4 runs (100 atoms): 473 to 756 s each on 16 vCPUs (AMD EPYC, Intel Xeon).", "r²SCAN+rVV10 elastic constants in VASP, 6 runs (100 atoms): 821 to 1,108 s each on 16 vCPUs (AMD EPYC, Intel Xeon).", "HSE06 levels in VASP, 4 runs (100 atoms): 182 to 246 s each on 16 vCPUs (AMD EPYC).", "r²SCAN optical spectrum in VASP, 4 runs (100 atoms): 596 to 1,171 s each on 16 vCPUs (AMD EPYC, Intel Xeon)."]}